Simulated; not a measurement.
{"title": "Later ligand exchange, on amorphous SiO₂ with 4.1 OH per nm²: first Al(NMe₂)₃ monomer binds at O–H and loses NMe₂ as HNMe₂; and in this step the grafted group loses NMe₂ as HNMe₂ to another O–H", "sort": "later ligand exchange", "process": "Steps of this sort occur in a precursor's half-cycle of atomic layer deposition. These molecules and this surface are one of many combinations that were calculated for comparison, and need not be a working process.", "equation": "O–H* + O–Al(NMe₂)₂* → (O)₂Al(NMe₂)* + HNMe₂", "notation": "A star marks what is bound to the surface. The atoms before a grafted atom count the surface's hydrogens that its ligands have taken, and it may be bonded to more. NMe₂ is dimethylamido.", "surface": "amorphous SiO₂ with 4.1 OH per nm², carrying the product of O–H* + Al(NMe₂)₃ → O–Al(NMe₂)₂* + HNMe₂. Its Al atom is bonded to one O and one OH of the face's own", "molecules": ["Al(NMe₂)₃, tris(dimethylamido)aluminium", "HNMe₂, dimethylamine"], "series": [{"series": "on several surfaces: first Al(NMe₂)₃ monomer binds at X–H and loses NMe₂ as HNMe₂; and in this step the grafted group loses NMe₂ as HNMe₂ to another X–H", "what_changes": "the surface", "here": "amorphous SiO₂ with 4.1 OH per nm²"}, {"series": "on amorphous SiO₂ with 4.1 OH per nm²: first M(NMe₂)₃ binds at O–H and loses NMe₂ as HNMe₂; and in this step the grafted group loses NMe₂ as HNMe₂ to another O–H", "what_changes": "the central atom M", "here": "Al"}, {"series": "on amorphous SiO₂ with 4.1 OH per nm²: first AlL₃ binds at O–H and loses L as HL; and in this step the grafted group loses L as HL to another O–H", "what_changes": "the ligand L", "here": "NMe₂"}], "method": {"slab": "The slab was cut from a glass that the learned potential PET-MAD-S 1.6 quenched from the melt, and that r²SCAN+rVV10 relaxed to zero stress. Its lower part is held, and the cut bonds there are capped with H or OH. That potential chose which silanols to condense, and annealed the top, and r²SCAN+rVV10 then chose among several forms. This is one patch of 1.5 nm² of one glass, whose sites differ from each other and from other patches'. It has strained small rings, and hollows about 5 Å deep. The first exchange was kept to silanols with another Si's within 3.2 Å, so that a second is in reach. For this record DFT relaxed all but the 34 held atoms of the slab's 119 (AlSi₂₉C₄H₂₃N₂O₆₀), in a periodic cell of 12.05 by 12.04 Å at 91° (1.45 nm²) that is 27.5 Å high. Any DFT that went into making the slab beforehand, as for its lattice constants, was done in our DFT code, another plane-wave PAW code.", "dft": "Plane-wave PAW DFT in VASP 6.6.1, with a cutoff of 500 eV, the Γ point alone, Gaussian smearing of 0.01 eV and a dipole correction. Each gas is one molecule in a box, at the same cutoff. The PAW datasets are VASP's Al, C_GW_new, H_GW, N_GW_new, O_GW_new and Si, whose projectors are applied in real space on slabs. Structures were converged on r²SCAN+rVV10's own forces, to 0.03 eV/Å unless a doubt says otherwise, by our optimiser, in which a learned potential only chooses the next point. Each energy is then a single point from a fresh start, with its total moment held at a whole number. Where a closed shell on a slab had orbitals that polarise easily, or a narrow gap, a start with opposed moments was tried too, and a triplet if that won, if the gap was narrow or, in r²SCAN+rVV10, if one atom had filled and empty levels close together. A molecule with a small gap was tried at other total moments. Other methods began from r²SCAN+rVV10's moments, and on a slab kept an open shell's total. The lowest state is given, and that search can miss a lower one. The values in HSE06-D3(BJ), rev-vdW-DF2 and RPBE are such single points on r²SCAN+rVV10's structures, and not those methods' own minima or saddles. RPBE has no dispersion term, so can put a state that dispersion binds, as it does a large adsorbed molecule, far too high. Short launches in RPBE start each run, seed its spins, and print the charges of r²SCAN+rVV10's orbitals, which they then hold still. Their energies and forces, of which VASP can warn, aren't used.", "search": "Paths were searched with the potential PET-MAD (PET-MAD-S 1.6, learned from r²SCAN without spin), with D3(BJ) added. From 10 choices of reacting atoms it relaxed 202 poses with the bonds half made, tried to climb from 32 of them to saddles, and drove the bonds from 20 other starts, and found 35 paths, repeats included. The choices were of these sorts: at an OH bonded to one Al and one Si, with that group's own hydrogen; at an OH bonded to one Si, with that group's own hydrogen; at an OH bonded to one Al and one Si, with the proton of a neighbour, an OH bonded to one Si. A second learned potential made 166 further searches for saddles. The path that is given began as the second potential's proposal. 6 of the lowest paths were then tried in DFT. The record gives one that runs downhill from the gas if there is one, and otherwise the lowest, preferring those without side reactions. Each saddle has a negative curvature in DFT, and was followed down on both sides. A lower path, or another reaction altogether, may exist.", "zero_point_terms": "They are harmonic, from the vibrations of 17 atoms at and around the reacting bonds, with all the others held. Each is for r²SCAN+rVV10's own states, and needn't suit a method whose value is between others. DFT's are from central differences of 0.03 Å, which soften the turning of an X–H, so that a free H₂'s or HF's reads up to about 200i cm⁻¹. "}, "known_errors": ["This sort of step missed our check against measurements. Against 4 measured apparent activation energies, of silanes with silica's OH and of water with Al–CH₃, with zero-point terms added, r²SCAN+rVV10 was off by 0.27 eV on average (31% of their mean size), and too low in 2. On the same structures the error was 0.26 eV (30%) in HSE06-D3(BJ), 0.28 eV (33%) in rev-vdW-DF2, 0.48 eV (56%) in RPBE. Of 5 differences over 0.3 eV between those cases, r²SCAN+rVV10 had the right sign in 3, and was off by 0.45 eV (55%) on average. One reference was measured in supercritical CO₂, and one is our slope through two measured rates. No barrier of a metal precursor, or on a nitride, was checked. As a rough test of energies, one molecule's ligand exchanges in r²SCAN+rVV10 released this share of a whole cycle's measured heat, which includes the film's condensation: 72% for Al₂O₃. These checks, and any counts of repeated searches, are from calculations in our DFT code, another code. On our DFT code's structures for 81 cases, VASP's barriers and energies differed from that code's by a mean 0.016 eV in r²SCAN+rVV10 (1.4% of their mean size), by 0.009 eV or less in HSE06-D3(BJ) and RPBE (under 1%), and by 0.031 eV in rev-vdW-DF2 (3%). In the 38 quickest of 64 cases that were repeated whole, r²SCAN+rVV10's values differed by a median 0.013 eV (1%). But three of those searches ended with another path or site, and had values up to fourfold, or 1.5 eV, apart.", "In 97 random steps of this kind, searched with one potential, a second search with twice the tries found a path more than 0.1 eV lower, or one with no barrier, in 16, where barriers averaged 0.9 eV. Three slower ones hadn't ended, and neither search can find a mechanism that wasn't among its routes.", "In our DFT code, a finer k-mesh moved barriers and reaction energies by under 0.01 eV on average (under 1%), and by 0.17 eV at most.", "Energies are electronic ones, extrapolated to no smearing, with no zero-point, thermal or entropy terms and no spin–orbit coupling. They hold for this slab and coverage, and the slab's size wasn't varied for this case."], "doubts": ["Some of these results are doubtful; see the notes after them."], "reacting_bonds": {"site_and_mechanism": "at an OH bonded to one Si, with that group's own hydrogen", "bonds_to_form": ["H100–N103", "Al101–O99"], "bonds_to_break": ["O99–H100"], "bonds_free_to_break_or_stay": ["Al101–N103"]}, "outcome": "One saddle was found on the path. The path's largest rise is from the path's end to the products apart.", "values": [{"quantity": "barrier", "definition": "The energy of the saddle less that of the path's start. In RPBE, another of the path's saddles or minima gives a larger value, which is the one given.", "eV": {"r²SCAN+rVV10": 0.2, "HSE06-D3(BJ)": 0.24, "rev-vdW-DF2": 0.17, "RPBE": 0.37}, "agreement": "The slab's 3 methods with dispersion span 0.07 eV, or 35% of r²SCAN+rVV10's value.", "zero_point_term_to_add_eV": {"r²SCAN+rVV10": -0.08}}, {"quantity": "reverse barrier", "definition": "The energy of the saddle less that of the path's end.", "eV": {"r²SCAN+rVV10": 0.68, "HSE06-D3(BJ)": 0.65, "rev-vdW-DF2": 0.61, "RPBE": 0.59}, "agreement": "The slab's 3 methods with dispersion span 0.07 eV, or 10% of r²SCAN+rVV10's value.", "zero_point_term_to_add_eV": {"r²SCAN+rVV10": -0.19}}, {"quantity": "largest rise", "definition": "Each method's own largest rise from one state to a later one, between the reactants and the products, among the states that it calculated. In r²SCAN+rVV10 it's from the path's end to the products apart.", "eV": {"r²SCAN+rVV10": 1.89, "HSE06-D3(BJ)": 1.86, "rev-vdW-DF2": 1.69, "RPBE": 1.1}, "agreement": "The slab's 3 methods with dispersion span 0.20 eV, or 11% of r²SCAN+rVV10's value.", "zero_point_term_to_add_eV": {"r²SCAN+rVV10": -0.12}}, {"quantity": "reaction energy", "definition": "The energy of the products apart less that of the surface before the step. It's negative where the step releases energy. The surface after was relaxed from this path's end, and may not be in its lowest form.", "eV": {"r²SCAN+rVV10": 1.35, "HSE06-D3(BJ)": 1.42, "rev-vdW-DF2": 1.2, "RPBE": 0.88}, "agreement": "The slab's 3 methods with dispersion agree on the sign, and span 0.22 eV, or 16% of r²SCAN+rVV10's value. RPBE, without dispersion, has the same sign as r²SCAN+rVV10.", "zero_point_term_to_add_eV": {"r²SCAN+rVV10": -0.01}}, {"quantity": "reaction energy to the lowest product found", "definition": "The same equation's energy, to the lowest product of a separate search over sites and conformers, which a learned potential proposed and DFT relaxed. No path to that product was calculated. This case's series take this value. Its route or site, before it relaxed: at an OH bonded to one Al and one Si, with that group's own hydrogen. In it Si74 is bonded to O98, O77, O78 and O63; O98 is bonded to Si74 and Al101; Al101 is bonded to O96, O98 and N103.", "eV": {"r²SCAN+rVV10": 0.7, "HSE06-D3(BJ)": 0.59, "rev-vdW-DF2": 0.63, "RPBE": -0.3}, "agreement": "The slab's 3 methods with dispersion agree on the sign, and span 0.11 eV, or 16% of r²SCAN+rVV10's value. RPBE, without dispersion, has the opposite sign to r²SCAN+rVV10."}, {"quantity": "reaction energy before anything leaves", "definition": "The energy of the path's end less that of the surface before the step.", "eV": {"r²SCAN+rVV10": -0.55, "HSE06-D3(BJ)": -0.44, "rev-vdW-DF2": -0.49, "RPBE": -0.22}, "agreement": "The slab's 3 methods with dispersion agree on the sign, and span 0.11 eV, or 20% of r²SCAN+rVV10's value. RPBE, without dispersion, has the same sign as r²SCAN+rVV10.", "zero_point_term_to_add_eV": {"r²SCAN+rVV10": 0.11}}, {"quantity": "desorption energy of what leaves", "definition": "The energy of the products apart less that of the path's end. It includes the surface's relaxation afterwards, and no barrier to it was searched for.", "eV": {"r²SCAN+rVV10": 1.89, "HSE06-D3(BJ)": 1.86, "rev-vdW-DF2": 1.69, "RPBE": 1.1}, "agreement": "The slab's 3 methods with dispersion agree on the sign, and span 0.20 eV, or 11% of r²SCAN+rVV10's value. RPBE, without dispersion, has the same sign as r²SCAN+rVV10.", "zero_point_term_to_add_eV": {"r²SCAN+rVV10": -0.12}}], "rate_constants": {"about": "log₁₀ of rates in s⁻¹ over one saddle at one site, by harmonic transition-state theory. Each takes its method's energies, and r²SCAN+rVV10's quantum vibrations of the atoms that the zero-point terms cover, with those under 50 cm⁻¹ raised to that. The spread is that of the methods with dispersion. It isn't the whole error, since tunnelling, other paths, anharmonic motion and the other atoms' entropy are left out. None is given where a barrier is too low for the theory, or from a molecule that the method binds by under 3kT. They haven't been checked against measurements, and aren't rates of growth or etching.", "tables": [{"of": "From the path's start over the saddle. In RPBE another saddle or minimum gives a larger rise, so there the step is probably slower. The products lie above this saddle, so the whole step can be far slower.", "rates": [{"celsius": 100, "log10_per_second": {"r²SCAN+rVV10": 11.2, "HSE06-D3(BJ)": 10.7, "rev-vdW-DF2": 11.6, "RPBE": 10.4}, "spread_in_decades": 0.9}, {"celsius": 200, "log10_per_second": {"r²SCAN+rVV10": 11.6, "HSE06-D3(BJ)": 11.2, "rev-vdW-DF2": 11.9, "RPBE": 11.0}, "spread_in_decades": 0.7}, {"celsius": 300, "log10_per_second": {"r²SCAN+rVV10": 11.9, "HSE06-D3(BJ)": 11.5, "rev-vdW-DF2": 12.1, "RPBE": 11.3}, "spread_in_decades": 0.6}, {"celsius": 400, "log10_per_second": {"r²SCAN+rVV10": 12.1, "HSE06-D3(BJ)": 11.8, "rev-vdW-DF2": null, "RPBE": 11.6}}]}, {"of": "Backwards from the path's end over the saddle. The molecule can desorb instead, so this doesn't rank gases by how readily they react.", "rates": [{"celsius": 100, "log10_per_second": {"r²SCAN+rVV10": 6.5, "HSE06-D3(BJ)": 6.8, "rev-vdW-DF2": 7.4, "RPBE": 7.7}, "spread_in_decades": 0.9}, {"celsius": 200, "log10_per_second": {"r²SCAN+rVV10": 8.0, "HSE06-D3(BJ)": 8.3, "rev-vdW-DF2": 8.7, "RPBE": 8.9}, "spread_in_decades": 0.7}, {"celsius": 300, "log10_per_second": {"r²SCAN+rVV10": 8.9, "HSE06-D3(BJ)": 9.2, "rev-vdW-DF2": 9.6, "RPBE": 9.7}, "spread_in_decades": 0.7}, {"celsius": 400, "log10_per_second": {"r²SCAN+rVV10": 9.6, "HSE06-D3(BJ)": 9.9, "rev-vdW-DF2": 10.2, "RPBE": 10.3}, "spread_in_decades": 0.6}]}]}, "notes": ["HSE06-D3(BJ)'s exact exchange is on VASP's coarser grid (PRECFOCK = Fast). "], "states": {"about": "All of these are r²SCAN+rVV10's, unless a key names another method. An atom's number is its place in the cell, and a bonded neighbour is any atom within about 1.3 times the sum of the covalent radii, which at a saddle can be a mere contact. Energies count from the surface before the step, with any arriving gas far away. An imaginary wavenumber is from DFT's curvature along a direction that the optimiser's model gave, so its size is roughly a lower limit. Stiff vibrations are the harmonic ones above 1300 cm⁻¹, of the atoms around the reacting bonds alone. A slab's gap and edges are those of the whole thin slab at its k-points, surface states and underside included, so they aren't the material's own. Where a molecule has no bound empty level, its LUMO is a state of its box. The dipole is the whole cell's, and is positive where its positive end is on top. Bader's charges are from VASP's smooth valence density, in basins that critic2 found, and in tests lay up to 0.23 e from those of our DFT code (about 6% of Si's, and 10% of H's). ", "in_order": [{"state": "the surface before the step", "is": "a minimum", "energy_eV": 0.0, "lengths_Å": {"H100–N103": 3.66, "Al101–O99": 3.95, "O99–H100": 0.97, "Al101–N103": 1.77}, "bonded_neighbours_Å": {"O99": "H100 0.97, Si79 1.62", "H100": "O99 0.97", "Al101": "O96 1.71, O98 1.83, N103 1.77, N112 1.91", "N103": "C104 1.45, C102 1.45, Al101 1.77"}, "bader_charges_e": {"O99": -1.53, "H100": 0.72, "Al101": 2.44, "N103": -1.54}, "gap_eV": {"r²SCAN+rVV10": 3.55, "HSE06-D3(BJ)": 4.4}, "band_edges_from_the_vacuum_eV": {"r²SCAN+rVV10": {"highest_filled": -5.08, "lowest_empty": -1.53}, "HSE06-D3(BJ)": {"highest_filled": -5.75, "lowest_empty": -1.35}}, "dipole_e_Å": -0.12}, {"state": "the path's start", "is": "a minimum", "energy_eV": -0.07, "lengths_Å": {"H100–N103": 1.79, "Al101–O99": 3.14, "O99–H100": 1.0, "Al101–N103": 1.8}, "bonded_neighbours_Å": {"O99": "H100 1.00, Si79 1.61", "H100": "O99 1.00", "Al101": "O96 1.68, O98 1.76, N103 1.80, N112 1.94", "N103": "C102 1.46, C104 1.46, Al101 1.80"}, "bader_charges_e": {"O99": -1.51, "H100": 0.66, "Al101": 2.44, "N103": -1.49}, "gap_eV": {"r²SCAN+rVV10": 4.32, "HSE06-D3(BJ)": 5.16}, "dipole_e_Å": 0.15}, {"state": "the saddle", "is": "a saddle", "energy_eV": 0.13, "lengths_Å": {"H100–N103": 1.22, "Al101–O99": 2.67, "O99–H100": 1.28, "Al101–N103": 1.88}, "angles_deg": {"O99–H100–N103": 160, "Al101–N103–H100": 84, "H100–O99–Al101": 52, "N103–Al101–O99": 63}, "imaginary_wavenumber_per_cm": 369, "bonded_neighbours_Å": {"O99": "Si79 1.58", "H100": "N103 1.22", "Al101": "O96 1.68, O98 1.74, N103 1.88, N112 1.97", "N103": "H100 1.22, C102 1.47, C104 1.47, Al101 1.88"}, "bader_charges_e": {"O99": -1.53, "H100": 0.57, "Al101": 2.45, "N103": -1.43}, "gap_eV": {"r²SCAN+rVV10": 5.31, "HSE06-D3(BJ)": 6.13}, "dipole_e_Å": 0.51}, {"state": "the path's end", "is": "a minimum", "energy_eV": -0.55, "lengths_Å": {"H100–N103": 1.02, "Al101–O99": 1.75, "O99–H100": 2.46, "Al101–N103": 1.95}, "bonded_neighbours_Å": {"O99": "Si79 1.61, Al101 1.75", "H100": "N103 1.02", "Al101": "O96 1.70, O98 1.74, O99 1.75, N103 1.95", "N103": "H100 1.02, C104 1.48, C102 1.48, Al101 1.95"}, "bader_charges_e": {"O99": -1.63, "H100": 0.46, "Al101": 2.47, "N103": -1.32}, "gap_eV": {"r²SCAN+rVV10": 4.55, "HSE06-D3(BJ)": 5.22}, "dipole_e_Å": 0.67, "other_bonds_since_the_reactants": "Al101–N112 parted"}, {"state": "the surface after the step", "is": "a minimum", "lengths_Å": {"Al101–O99": 1.77}, "stiff_vibrations_per_cm": [3652], "bonded_neighbours_Å": {"O99": "Si79 1.62, Al101 1.77", "Al101": "O96 1.69, O98 1.73, O99 1.77, N112 2.10"}, "bader_charges_e": {"O99": -1.62, "Al101": 2.46}, "gap_eV": {"r²SCAN+rVV10": 5.54, "HSE06-D3(BJ)": 6.6}, "band_edges_from_the_vacuum_eV": {"r²SCAN+rVV10": {"highest_filled": -7.12, "lowest_empty": -1.57}, "HSE06-D3(BJ)": {"highest_filled": -8.02, "lowest_empty": -1.42}}, "dipole_e_Å": 0.05}, {"state": "the leaving gas", "is": "a molecule of C₂H₇N", "lengths_Å": {"H100–N103": 1.01}, "bonded_neighbours_Å": {"H100": "N103 1.01", "N103": "H100 1.01, C104 1.45, C102 1.45"}, "bader_charges_e": {"H100": 0.39, "N103": -1.14}, "homo_lumo_gap_eV": {"r²SCAN+rVV10": 5.13, "HSE06-D3(BJ)": 5.61}}]}, "structures": {"about": "Positions in Å of the reacting groups and the atoms that hold them, with the vacuum along +z. The slab is periodic in its plane, so two bonded atoms may be printed a cell apart. The minima and saddles are r²SCAN+rVV10's.", "the path's start": "Si79 11.18 6.59 14.87; O96 7.81 5.47 15.82; O98 9.15 3.05 15.16; O99 11.36 5.26 15.78; H100 10.79 5.07 16.58; Al101 8.53 4.08 16.45; C102 10.55 3.33 18.35; N103 9.69 4.38 17.81; C104 9.46 5.45 18.77; H105 10.11 2.86 19.24; H106 10.73 2.55 17.60; H107 11.52 3.74 18.64; H108 8.83 6.22 18.34; H109 10.41 5.91 19.07; H110 8.98 5.08 19.69; N112 7.20 2.67 16.48", "the saddle": "Si79 11.15 6.60 14.89; O96 7.96 5.57 15.85; O98 9.23 3.08 15.04; O99 11.09 5.31 15.80; H100 10.61 4.94 16.94; Al101 8.73 4.15 16.32; C102 10.67 3.26 18.31; N103 9.91 4.39 17.76; C104 9.53 5.37 18.79; H105 10.08 2.71 19.05; H106 10.95 2.58 17.51; H107 11.58 3.63 18.79; H108 9.02 6.21 18.32; H109 10.42 5.74 19.30; H110 8.86 4.92 19.54; N112 7.33 2.77 16.45", "the path's end": "Si79 11.11 6.66 14.80; O96 8.14 5.61 15.87; O98 9.27 3.12 15.08; O99 10.94 5.36 15.73; H100 10.59 4.89 18.11; Al101 9.43 4.54 16.09; C102 10.31 2.88 18.29; N103 9.81 4.24 17.98; C104 8.70 4.66 18.88; H105 9.50 2.17 18.14; H106 11.13 2.63 17.62; H107 10.65 2.83 19.33; H108 8.42 5.68 18.64; H109 9.01 4.58 19.92; H110 7.85 4.01 18.69; N112 7.24 2.68 16.49"}, "notes_on_the_results": {"doubts": ["The step draws O98 and O99, which are to hold Al101, from 4.2 to 2.8 Å apart. Its energies include any strain of that, and may be far lower at a closer pair.", "This path's product lies 0.6 eV above the lowest that was found in r²SCAN+rVV10, so the rise to it is this path's alone, and the step's may be far lower."]}, "run_times": ["search for the lowest product with the learned potential PET-MAD and D3(BJ), 2 runs (119 to 129 atoms): 648 to 794 s each on 16 vCPUs (AMD EPYC, Intel Xeon).", "first guesses at the step's saddles with the learned potential PET-MAD and D3(BJ), 2 runs (119 to 129 atoms): 943 to 1,172 s each on 16 vCPUs (AMD EPYC).", "relaxations with a learned potential, and not DFT, 2 runs (109 to 119 atoms): 22 to 86 s each on one shared H100.", "checks of the proposed structures with the learned potential PET-MAD and D3(BJ), 3 runs (119 to 129 atoms): 60 to 132 s each on 8 vCPUs (AMD EPYC, Intel Xeon).", "r²SCAN+rVV10 relaxation in VASP, with the learned potential PET-MAD choosing the steps, 11 runs (101 to 119 atoms): 293 to 838 s each on 32 vCPUs (AMD EPYC, Intel Xeon).", "r²SCAN+rVV10 single point in VASP, after a rough start in RPBE, 14 runs (101 to 119 atoms): 222 to 384 s each on 32 vCPUs (AMD EPYC, Intel Xeon).", "r²SCAN+rVV10 relaxation of a molecule in VASP, with the learned potential PET-MAD choosing the steps, 4 runs (10 to 28 atoms): 103 to 6,200 s each on 8 vCPUs (AMD EPYC).", "r²SCAN+rVV10 single point of a molecule in VASP, after a rough start in RPBE, 3 runs (10 to 28 atoms): 100 to 241 s each on 8 vCPUs (AMD EPYC).", "search for the step's paths with the learned potential PET-MAD and D3(BJ) (119 atoms): 6,027 s on 16 vCPUs (AMD EPYC).", "searches for saddles and their ends with a learned potential, and not DFT, 3 runs (119 atoms): 18 to 115 s each on one shared H100.", "turning groups about their bonds, with no energies: 2 s on 4 vCPUs (AMD EPYC).", "r²SCAN+rVV10 search for saddles and their ends in VASP, with the learned potential PET-MAD choosing the steps (119 atoms): 15,861 s on 32 vCPUs (Intel Xeon).", "rev-vdW-DF2 single point in VASP, after a rough start in RPBE, 6 runs (109 to 119 atoms): 174 to 243 s each on 16 vCPUs (AMD EPYC, Intel Xeon).", "RPBE single point in VASP, after a rough start in RPBE, 6 runs (109 to 119 atoms): 126 to 205 s each on 16 vCPUs (AMD EPYC, Intel Xeon).", "HSE06-D3(BJ) single point in VASP, after a rough start in RPBE, 6 runs (109 to 119 atoms): 356 to 635 s each on 32 vCPUs (AMD EPYC, Intel Xeon).", "rev-vdW-DF2 single point of a molecule in VASP, after a rough start in RPBE (10 atoms): 66 s on 8 vCPUs (AMD EPYC).", "RPBE single point of a molecule in VASP, after a rough start in RPBE (10 atoms): 33 s on 8 vCPUs (AMD EPYC).", "HSE06-D3(BJ) single point of a molecule in VASP, after a rough start in RPBE (10 atoms): 47 s on 8 vCPUs (AMD EPYC).", "r²SCAN+rVV10 force constants by finite differences in VASP, 5 runs (109 to 119 atoms): 3,245 to 7,880 s each on 32 vCPUs (AMD EPYC, Intel Xeon).", "r²SCAN+rVV10 force constants by finite differences in VASP (10 atoms): 1,930 s on 8 vCPUs (AMD EPYC)."]}